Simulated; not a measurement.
{"formula": "Ti5Nb2Pt", "space_group": "I4/mmm", "property": "Bader charges", "method": {"name": "r²SCAN, with Bader's analysis of the density", "program": "our DFT code", "known_error": "In our tests on over 100 crystals, our DFT code's and VASP's mean charges of an element differed by 0.01 e in the median, and by about 0.3 e at most, in perchlorates, where our DFT code's match a calculation with all the electrons."}, "notes": ["Sites are numbered by element in the order of the structure's list, and are given only where an element's atoms differ by 0.05 e or more.", "A Bader charge is not an oxidation state: in a salt it's usually smaller, and in an alloy it also counts how the atoms share the space.", "Our own script averages the atoms' charges, and gives any maximum of the density on a bond between two like atoms of a non-metal or metalloid to those atoms.", "Electrons between the atoms, as in an electride, count as an atom's unless the density has a maximum there.", "The values leave out spin–orbit coupling.", "The remaining notes are on the crystal's structure and ground state.", "r²SCAN can give a metal moments that are too large, or that the real one lacks, and can choose the wrong order."], "caution": "The crystal's structure or ground state is in some doubt; see the notes after the results.", "values": {"mean_charges_e": {"Ti": 0.82, "Nb": -0.77, "Pt": -2.55}, "charges_of_unlike_sites_e": {"Ti1": 0.58, "Ti2": 0.88}, "mean_basin_volumes_Å3": {"Ti": 12.5, "Nb": 21.7, "Pt": 27.2}}, "structure": {"cell": {"a": 6.448, "c": 6.399}, "sites": [["Ti", "2a", 0, 0, 0], ["Ti", "8f", 0.25, 0.25, 0.25], ["Nb", "4c", 0, 0.5, 0], ["Pt", "2b", 0, 0, 0.5]], "relaxed_in": "r²SCAN", "starting_structure": "a calculated one from the Alexandria database"}, "ground_state": {"method": "r²SCAN", "program": "our DFT code", "energy_above_hull_meV_per_atom": 84, "magnetic_order": "antiferromagnetic"}, "notes_on_the_results": {"notes": ["The remaining notes are on the crystal's structure and ground state.", "In its magnetic order, a distortion shifts atoms by up to 0.01 Å, which is averaged out in the structure that is given."]}, "run_times": {"this_property": ["Our DFT code, r²SCAN single point with Bader charges (32 atoms, 192 k-points, spin-polarised): 3.1 min on 16 vCPUs (Intel Xeon)."]}}